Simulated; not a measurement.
{"subject": "A step of wet etching: the Al–O bond of Al(OH)₂(H₂O)–OSi(OH)₃, attacked in water by HF₂⁻, with 3 further water molecules", "context": "The cluster is a free molecule that stands for one site of a silicate of Al, with no lattice to hold it. A metal starts with at most four neighbours here, fewer than it has in many solids, and so may react far more easily than its film. Its levels include its uptake of water, which is taken to be fast, so they aren't like for like with a nonmetal's. It can take up only the case's own few waters, which it shares with any second metal, so it may still have too few. The etchant is met in buffered and dilute HF. Clusters and etchants are crossed systematically, so this needn't be a workable etch, and one step's rate isn't a film's etch rate.", "cluster_smiles": "O[Si](O)(O)[O:2][Al:1]([OH])([OH])<-[OH2]", "etchant_smiles": "[F-:3].F", "numbered_atoms": "1 is the centre, 2 leaves it, and 3 or an atom like it attacks. Protons on N, O, S and halogens are free to move, so the names are of the starting forms.", "total_charge": -1, "method": {"search": "A learned potential (OrbMol-v2), with a correction for the solvent that we fitted to DFT, searched at random for the complexes, intermediates and saddles, with protons passing directly or by way of the other molecules. It kept only paths on which the named etchant breaks the named bond, though a water may bind the centre too, and which leave the cluster's other bonds whole. So an attack by another of the molecules, on another bond or on a capping group may be faster. It also left out structures with a further bridge to a metal, which can be much lower. Most of that search ran on a quicker network that we taught to copy the potential, which then refined the lowest. A second search tried more of the waters on each metal, and other ways of sharing them and their protons, at the minima and saddles of the likelier paths, and a third did so again at those that then seemed to decide the barrier. DFT converged those that seemed clearly lower, and ωB97M-V chose among them. B3LYP-D4 binds each of a metal's ligands about 10 kJ/mol more weakly than ωB97M-V. That, and its liking for H₃O⁺, were then allowed for in choosing those forms, the paths and the side wells. All structures are closed shells, so no path by way of radicals, or of the solid's own electrons and holes, was searched.", "structures_and_vibrations": "B3LYP-D4 in PySCF, in a C-PCM continuum of water with SMD's radii (but at least 2 Å for metals), then converged the lowest candidates, followed each saddle downhill to both its ends by relaxations in short steps, and gave the vibrations, by differences of its forces. Its basis is def2-SVP on H to F, and def2-TZVP on heavier atoms without the main groups' f functions, with diffuse functions on N, chalcogens and halogens. Every structure, vibration and energy here is from DFT or beyond. ", "energies": "Final energies are single points by PySCF, in the def2-TZVPD basis with density fitting, in SMD's continuum of water at 25 °C, with SMD18's radii for Br and I and at least 2 Å for each metal. Elements past Kr have def2's scalar-relativistic core potentials, and there is no other relativity, no spin–orbit coupling and no counterpoise correction. The second continuum is C-PCM, with 1.2 times the van der Waals radii (1.32 Å for H, and at least 2.4 Å for metals) and no surface tensions. The values in a vacuum are on the same structures. There most ions with two or more negative charges don't bind their last electrons, which only the basis holds in. CCSD(T) is a composite estimate of its basis limit in a vacuum, with ωB97M-V's solvation energy added: Hartree–Fock in quadruple zeta, MP2's correlation extrapolated from triple and quadruple zeta (both by PySCF), and Psi4's DLPNO-CCSD(T) less its local MP2 in triple zeta, with its normal cut-offs, but for a tight one on pairs and looser ones on triples. The bases are jun-cc-pV(n+d)Z for H, B to F and Al to Cl, cc-pwCVnZ for the d block, and aug-cc-pwCVnZ less its highest diffuse shell for the heavier p block, with core potentials from Cu on. The d block's outer cores and the heavier p block's d shells are correlated, and other cores are frozen. On 14 small reactions of ours, the local approximation was 0.014 eV (0.6% of their mean size) from canonical CCSD(T) on average, and at most 0.04 eV (3%), and bound every complex a little too weakly.", "charges_and_bond_orders": "Charges, Wiberg's bond orders (both in intrinsic atomic orbitals) and frontier levels are ωB97M-V's in SMD. Atoms are numbered by their lines in that point's own structure, and angles are in degrees.", "free_energies": "A free energy adds to each method's energy the zero-point and thermal terms of a rigid rotor and harmonic oscillator, with Grimme's free-rotor entropy for soft modes, at 1 mol/L. Each state is the lowest arrangement that was found for it, with no symmetry number or entropy of conformers, so values are for one bond. Changes of conformer and of hydrogen bonds, the moves of protons away from an intermediate's centre or within the reactants' and products' complexes, and a metal's uptake of water are all taken to be fast.", "barriers_and_rates": "The barrier is the largest rise in free energy along the path, from the separate reactants, their complex, or any intermediate that is reached before that rise's top. B3LYP-D4, with estimated thermal terms, judges which minima off the path are so reached. But where such a minimum seemed deep enough to raise the barrier, and its way in lay within about 30 kJ/mol of that top, ωB97M-V at 25 °C settles it for all methods. Every method's barrier is along the path that is lowest by ωB97M-V, which needn't be its own lowest. Rates are Eyring's, with no tunnelling or recrossing. The continuum is that of pure water at 25 °C at every temperature, which is a rough stand-in for a hot or concentrated bath, and its own entropy is counted in the energy. Bringing molecules together costs a gas's entropy here, so a barrier from the separate reactants probably grows too fast with temperature, by roughly 15 kJ/mol in 100 K, and these rates give no reliable activation energy."}, "known_errors": "These calculations missed their check against measurements, in every method. On 31 measured rates of molecules in water, ωB97M-V's barriers are 13 kJ/mol (17%) off on average, which is over a hundredfold in rate. It orders 49 of 53 clearly different pairs of molecules' rates rightly, but its differences are about as far off as the measured ones are large. Against 19 etch rates of Si, Ge and their compounds, each taken as one site's barrier, it's 27 kJ/mol (30%) off, and orders only 16 of 21 clear pairs rightly, so it doesn't predict selectivities. Its 22 activation energies are 30 kJ/mol (51%) too low on average. No molecule tested an oxidation, fluoride's attack on Si, or any bond of Si or Ge but Si–O, and nothing tested HfO₂, ZrO₂, a low-k film or any III–V compound but AlN. For metals, ωB97M-V's barriers are 15 kJ/mol (29%) too low on average for eight exchanges on dissolved Al and Ga. Against nine etch rates of metals' oxides they are 44 (54%) too low, and order only 8 of 14 clear pairs rightly. In our own tests, three new searches in place of the one, with an earlier and less thorough way of following them up, moved 102 barriers by 4 kJ/mol (6%) on average, 13 of them by over 10, and by at most 26. Converging and vibrating the structures again in a triple-zeta basis on every atom moved 21 smaller cases' barriers by 1.2 kJ/mol (1.4%) on average, and by at most 4. The forces leave out the grid's response. Adding it, on a finer grid, moved 34 structures' free energies by 0.3 kJ/mol on average (0.4% of a typical barrier), and by at most 3.", "separate_reactants": {"about": "The zero of every level is the cluster alone at 1 mol/L, and the etchant together with its waters at 1 mol/L, each in the continuum. Its metal has taken up no more water there, so the other levels include any that it then binds. The etchant's waters are arranged as in a further search, for forms with fewer hydrogen bonds, whose softer vibrations lower the free energy. ", "cluster": {"centre": "Al2", "centre's_charge": 1.58, "centre's_neighbours": [{"atoms": "Al2–O5", "group": "O(Si), which leaves", "length_ang": 1.746, "bond_order": 0.56, "charge": -1.08, "hydrogen_bonds_accepted": 0}, {"atoms": "Al2–O1", "group": "OH", "length_ang": 1.735, "bond_order": 0.66, "charge": -0.99, "hydrogen_bonds_accepted": 0, "angle_from_the_leaving_atom": 117}, {"atoms": "Al2–O3", "group": "OH", "length_ang": 1.735, "bond_order": 0.66, "charge": -0.99, "hydrogen_bonds_accepted": 0, "angle_from_the_leaving_atom": 111}, {"atoms": "Al2–O4", "group": "OH₂", "length_ang": 1.889, "bond_order": 0.37, "charge": -0.72, "hydrogen_bonds_accepted": 0, "angle_from_the_leaving_atom": 98}], "highest_filled_eV": -10.998, "lowest_empty_eV": 0.437}, "etchant_with_its_waters": {"molecules": "HF₂⁻ + 3 H₂O", "highest_filled_eV": -11.33, "imaginary_modes_counted_as_real_per_cm": ["52i"]}}, "mechanism": "binding first: the metal takes a new group, beside its waters or in place of one, and the bond breaks afterwards", "lowest_path_found": [{"point": "the reactants' complex", "molecules": "AlSiH₁₀O₈⁺ + 2 F⁻ + 2 H₂O", "free_energy_at_25_C_kJ_per_mol": {"ωB97M-V": -13.3, "PBE0-D3(BJ)": -18.1, "r²SCAN-D4": -32.6, "LC-ωPBE-D3(BJ)": -10.5, "CCSD(T)": -3.8, "ωB97M-V in C-PCM": -17.5}, "energy_without_thermal_terms_by_ωB97M-V_kJ_per_mol": -116.1, "centre": "Al6", "centre's_charge": 1.51, "centre's_neighbours": [{"atoms": "Al6–O5", "group": "O(Si), which leaves", "length_ang": 1.754, "bond_order": 0.56, "charge": -1.08, "hydrogen_bonds_accepted": 0}, {"atoms": "Al6–O7", "group": "OH", "length_ang": 1.762, "bond_order": 0.64, "charge": -0.99, "hydrogen_bonds_accepted": 0, "angle_from_the_leaving_atom": 128}, {"atoms": "Al6–O8", "group": "OH₂", "length_ang": 1.862, "bond_order": 0.42, "charge": -0.75, "hydrogen_bonds_accepted": 0, "angle_from_the_leaving_atom": 113}, {"atoms": "Al6–O9", "group": "OH₂", "length_ang": 1.964, "bond_order": 0.35, "charge": -0.73, "hydrogen_bonds_accepted": 0, "angle_from_the_leaving_atom": 91}, {"atoms": "Al6–O12", "group": "OH₂", "length_ang": 1.95, "bond_order": 0.35, "charge": -0.73, "hydrogen_bonds_accepted": 0, "angle_from_the_leaving_atom": 91}]}, {"point": "saddle 1", "what": "Between the two ends of its descents, Al6–F10 forms and H22 moves from F10 to F11.", "unstable_mode_per_cm": "81i", "that_mode_mostly_changes": ["Al6–F10"], "free_energy_at_25_C_kJ_per_mol": {"ωB97M-V": 12.5, "PBE0-D3(BJ)": 11.3, "r²SCAN-D4": -1.1, "LC-ωPBE-D3(BJ)": 20.2, "CCSD(T)": 24.3, "ωB97M-V in C-PCM": 5.1}, "energy_without_thermal_terms_by_ωB97M-V_kJ_per_mol": -80.0, "centre": "Al6", "centre's_charge": 1.52, "centre's_neighbours": [{"atoms": "Al6–O5", "group": "O(Si), which leaves", "length_ang": 1.729, "bond_order": 0.58, "charge": -1.07, "hydrogen_bonds_accepted": 0}, {"atoms": "Al6–O7", "group": "OH₂", "length_ang": 1.889, "bond_order": 0.38, "charge": -0.73, "hydrogen_bonds_accepted": 0, "angle_from_the_leaving_atom": 96}, {"atoms": "Al6–O8", "group": "OH", "length_ang": 1.748, "bond_order": 0.62, "charge": -0.95, "hydrogen_bonds_accepted": 1, "angle_from_the_leaving_atom": 115}, {"atoms": "Al6–O9", "group": "OH", "length_ang": 1.76, "bond_order": 0.6, "charge": -0.94, "hydrogen_bonds_accepted": 1, "angle_from_the_leaving_atom": 118}, {"atoms": "Al6–F10", "group": "FH", "length_ang": 2.635, "bond_order": 0.12, "charge": -0.56, "hydrogen_bonds_accepted": 0, "angle_from_the_leaving_atom": 81}], "other_changing_bonds": [{"atoms": "F10–H22", "length_ang": 1.055, "bond_order": 0.5}, {"atoms": "F11–H22", "length_ang": 1.262, "bond_order": 0.31}]}, {"point": "intermediate 1", "what": "an intermediate with the bond whole, and a new group other than water on the metal", "molecules": "AlSiH₆O₆F + F⁻ + 4 H₂O", "free_energy_at_25_C_kJ_per_mol": {"ωB97M-V": -38.5, "PBE0-D3(BJ)": -50.6, "r²SCAN-D4": -56.9, "LC-ωPBE-D3(BJ)": -35.6, "CCSD(T)": -34.0, "ωB97M-V in C-PCM": -51.6}, "energy_without_thermal_terms_by_ωB97M-V_kJ_per_mol": -133.0, "centre": "Al6", "centre's_charge": 1.6, "centre's_neighbours": [{"atoms": "Al6–O5", "group": "O(Si), which leaves", "length_ang": 1.72, "bond_order": 0.61, "charge": -1.07, "hydrogen_bonds_accepted": 0}, {"atoms": "Al6–O7", "group": "OH₂", "length_ang": 1.825, "bond_order": 0.44, "charge": -0.77, "hydrogen_bonds_accepted": 0, "angle_from_the_leaving_atom": 109}, {"atoms": "Al6–O8", "group": "OH", "length_ang": 1.747, "bond_order": 0.6, "charge": -0.95, "hydrogen_bonds_accepted": 1, "angle_from_the_leaving_atom": 112}, {"atoms": "Al6–F11", "group": "F", "length_ang": 1.705, "bond_order": 0.56, "charge": -0.66, "hydrogen_bonds_accepted": 0, "angle_from_the_leaving_atom": 110}]}, {"point": "saddle 2", "what": "Between the two ends of its descents, Al6–F10 forms.", "unstable_mode_per_cm": "141i", "that_mode_mostly_changes": ["Al6–F10"], "free_energy_at_25_C_kJ_per_mol": {"ωB97M-V": -15.7, "PBE0-D3(BJ)": -19.9, "r²SCAN-D4": -31.2, "LC-ωPBE-D3(BJ)": -9.4, "CCSD(T)": -9.3, "ωB97M-V in C-PCM": -26.9}, "energy_without_thermal_terms_by_ωB97M-V_kJ_per_mol": -111.6, "centre": "Al6", "centre's_charge": 1.54, "centre's_neighbours": [{"atoms": "Al6–O5", "group": "O(Si), which leaves", "length_ang": 1.757, "bond_order": 0.55, "charge": -1.06, "hydrogen_bonds_accepted": 1}, {"atoms": "Al6–O7", "group": "OH₂", "length_ang": 1.833, "bond_order": 0.44, "charge": -0.75, "hydrogen_bonds_accepted": 0, "angle_from_the_leaving_atom": 112}, {"atoms": "Al6–O8", "group": "OH", "length_ang": 1.757, "bond_order": 0.6, "charge": -0.95, "hydrogen_bonds_accepted": 1, "angle_from_the_leaving_atom": 118}, {"atoms": "Al6–F10", "group": "F", "length_ang": 2.552, "bond_order": 0.14, "charge": -0.67, "hydrogen_bonds_accepted": 2, "angle_from_the_leaving_atom": 84}, {"atoms": "Al6–F11", "group": "F", "length_ang": 1.724, "bond_order": 0.52, "charge": -0.68, "hydrogen_bonds_accepted": 0, "angle_from_the_leaving_atom": 103}]}, {"point": "intermediate 2", "what": "an intermediate with the bond whole, and a new group other than water on the metal", "molecules": "AlSiH₄O₅F₂⁻ + 5 H₂O", "free_energy_at_25_C_kJ_per_mol": {"ωB97M-V": -75.2, "PBE0-D3(BJ)": -80.8, "r²SCAN-D4": -87.4, "LC-ωPBE-D3(BJ)": -65.8, "CCSD(T)": -76.5, "ωB97M-V in C-PCM": -92.1}, "energy_without_thermal_terms_by_ωB97M-V_kJ_per_mol": -172.4, "centre": "Al6", "centre's_charge": 1.6, "centre's_neighbours": [{"atoms": "Al6–O5", "group": "O(Si), which leaves", "length_ang": 1.734, "bond_order": 0.58, "charge": -1.07, "hydrogen_bonds_accepted": 0}, {"atoms": "Al6–O7", "group": "OH", "length_ang": 1.763, "bond_order": 0.56, "charge": -0.92, "hydrogen_bonds_accepted": 2, "angle_from_the_leaving_atom": 108}, {"atoms": "Al6–F10", "group": "F", "length_ang": 1.722, "bond_order": 0.52, "charge": -0.65, "hydrogen_bonds_accepted": 1, "angle_from_the_leaving_atom": 110}, {"atoms": "Al6–F11", "group": "F", "length_ang": 1.706, "bond_order": 0.56, "charge": -0.66, "hydrogen_bonds_accepted": 0, "angle_from_the_leaving_atom": 111}]}, {"point": "saddle 3", "what": "Between the two ends of its descents, H21 moves from O8 to O9, H27 moves from O9 to O14 and H28 moves from O14 to O5.", "unstable_mode_per_cm": "488i", "that_mode_mostly_changes": ["O14–H27", "O9–H27"], "free_energy_at_25_C_kJ_per_mol": {"ωB97M-V": -15.6, "PBE0-D3(BJ)": -23.6, "r²SCAN-D4": -40.9, "LC-ωPBE-D3(BJ)": -11.2, "CCSD(T)": -6.7, "ωB97M-V in C-PCM": -25.4}, "energy_without_thermal_terms_by_ωB97M-V_kJ_per_mol": -104.6, "centre": "Al6", "centre's_charge": 1.5, "centre's_neighbours": [{"atoms": "Al6–O5", "group": "O(Si), which leaves", "length_ang": 1.893, "bond_order": 0.41, "charge": -1.04, "hydrogen_bonds_accepted": 1}, {"atoms": "Al6–O7", "group": "OH", "length_ang": 1.807, "bond_order": 0.55, "charge": -0.94, "hydrogen_bonds_accepted": 1, "angle_from_the_leaving_atom": 90}, {"atoms": "Al6–O8", "group": "OH", "length_ang": 1.851, "bond_order": 0.45, "charge": -0.85, "hydrogen_bonds_accepted": 2, "angle_from_the_leaving_atom": 89}, {"atoms": "Al6–F10", "group": "F", "length_ang": 1.771, "bond_order": 0.47, "charge": -0.64, "hydrogen_bonds_accepted": 1, "angle_from_the_leaving_atom": 90}, {"atoms": "Al6–F11", "group": "F", "length_ang": 1.812, "bond_order": 0.45, "charge": -0.71, "hydrogen_bonds_accepted": 0, "angle_from_the_leaving_atom": 177}], "other_changing_bonds": [{"atoms": "O8–H21", "length_ang": 1.426, "bond_order": 0.25}, {"atoms": "O9–H21", "length_ang": 1.068, "bond_order": 0.59}, {"atoms": "O9–H27", "length_ang": 1.145, "bond_order": 0.49}, {"atoms": "O14–H27", "length_ang": 1.285, "bond_order": 0.35}]}, {"point": "intermediate 3", "what": "an intermediate with the bond whole, and a new group other than water on the metal", "molecules": "AlSiH₆O₆F₂⁻ + 4 H₂O", "free_energy_at_25_C_kJ_per_mol": {"ωB97M-V": -36.3, "PBE0-D3(BJ)": -37.6, "r²SCAN-D4": -50.6, "LC-ωPBE-D3(BJ)": -26.7, "CCSD(T)": -30.9, "ωB97M-V in C-PCM": -56.0}, "energy_without_thermal_terms_by_ωB97M-V_kJ_per_mol": -137.2, "centre": "Al6", "centre's_charge": 1.53, "centre's_neighbours": [{"atoms": "Al6–O5", "group": "OH(Si), which leaves", "length_ang": 2.113, "bond_order": 0.26, "charge": -0.87, "hydrogen_bonds_accepted": 0}, {"atoms": "Al6–O7", "group": "OH", "length_ang": 1.793, "bond_order": 0.54, "charge": -0.94, "hydrogen_bonds_accepted": 1, "angle_from_the_leaving_atom": 84}, {"atoms": "Al6–O8", "group": "OH", "length_ang": 1.803, "bond_order": 0.51, "charge": -0.9, "hydrogen_bonds_accepted": 2, "angle_from_the_leaving_atom": 86}, {"atoms": "Al6–F10", "group": "F", "length_ang": 1.776, "bond_order": 0.48, "charge": -0.7, "hydrogen_bonds_accepted": 0, "angle_from_the_leaving_atom": 179}, {"atoms": "Al6–F11", "group": "F", "length_ang": 1.733, "bond_order": 0.52, "charge": -0.68, "hydrogen_bonds_accepted": 0, "angle_from_the_leaving_atom": 84}]}, {"point": "saddle 4", "what": "Between the two ends of its descents, Al6–O5 breaks.", "unstable_mode_per_cm": "66i", "that_mode_mostly_changes": ["O5–Al6"], "free_energy_at_25_C_kJ_per_mol": {"ωB97M-V": -37.0, "PBE0-D3(BJ)": -39.2, "r²SCAN-D4": -48.2, "LC-ωPBE-D3(BJ)": -27.3, "CCSD(T)": -35.9, "ωB97M-V in C-PCM": -56.8}, "energy_without_thermal_terms_by_ωB97M-V_kJ_per_mol": -129.0, "note": "By ωB97M-V, with the thermal terms, it lies under a neighbouring minimum, and so is no barrier from that side.", "centre": "Al6", "centre's_charge": 1.56, "centre's_neighbours": [{"atoms": "Al6–O5", "group": "OH(Si), which leaves", "length_ang": 2.641, "bond_order": 0.13, "charge": -0.89, "hydrogen_bonds_accepted": 0}, {"atoms": "Al6–O7", "group": "OH", "length_ang": 1.767, "bond_order": 0.57, "charge": -0.93, "hydrogen_bonds_accepted": 1, "angle_from_the_leaving_atom": 77}, {"atoms": "Al6–O8", "group": "OH", "length_ang": 1.78, "bond_order": 0.54, "charge": -0.9, "hydrogen_bonds_accepted": 2, "angle_from_the_leaving_atom": 80}, {"atoms": "Al6–F10", "group": "F", "length_ang": 1.712, "bond_order": 0.54, "charge": -0.67, "hydrogen_bonds_accepted": 0, "angle_from_the_leaving_atom": 76}, {"atoms": "Al6–F11", "group": "F", "length_ang": 1.737, "bond_order": 0.52, "charge": -0.68, "hydrogen_bonds_accepted": 0, "angle_from_the_leaving_atom": 178}]}, {"point": "the products' complex", "molecules": "SiH₄O₄ + AlH₂O₂F₂⁻ + 4 H₂O", "free_energy_at_25_C_kJ_per_mol": {"ωB97M-V": -54.9, "PBE0-D3(BJ)": -60.3, "r²SCAN-D4": -67.0, "LC-ωPBE-D3(BJ)": -45.7, "CCSD(T)": -55.7, "ωB97M-V in C-PCM": -66.5}, "energy_without_thermal_terms_by_ωB97M-V_kJ_per_mol": -149.0, "centre": "Al6", "centre's_charge": 1.62, "centre's_neighbours": [{"atoms": "Al6–O5", "group": "OH(Si), which leaves", "length_ang": 4.84, "bond_order": 0, "charge": -0.92, "hydrogen_bonds_accepted": 1}, {"atoms": "Al6–O7", "group": "OH", "length_ang": 1.76, "bond_order": 0.56, "charge": -0.91, "hydrogen_bonds_accepted": 2}, {"atoms": "Al6–O8", "group": "OH", "length_ang": 1.764, "bond_order": 0.55, "charge": -0.9, "hydrogen_bonds_accepted": 2}, {"atoms": "Al6–F10", "group": "F", "length_ang": 1.704, "bond_order": 0.56, "charge": -0.66, "hydrogen_bonds_accepted": 0}, {"atoms": "Al6–F11", "group": "F", "length_ang": 1.719, "bond_order": 0.53, "charge": -0.64, "hydrogen_bonds_accepted": 1}]}], "barrier": {"at_25_C_kJ_per_mol": {"ωB97M-V": 59.6, "PBE0-D3(BJ)": 57.2, "r²SCAN-D4": 46.5, "LC-ωPBE-D3(BJ)": 54.6, "CCSD(T)": 69.7, "ωB97M-V in C-PCM": 66.7}, "range_over_the_methods_kJ_per_mol": 23.2, "that_range_as_percent_of_ωB97M-V's_barrier": 39, "by_ωB97M-V_it_runs": "from intermediate 2 to saddle 3", "its_parts_by_ωB97M-V_kJ_per_mol": {"energy_in_a_vacuum": 141.3, "the_continuum": -73.4, "zero_point_energy": -11.9, "thermal_enthalpy": -4.3, "minus_T_times_entropy": 8.0}, "the_same_rise_by_the_structures'_B3LYP-D4_kJ_per_mol": 57.7}, "rates": [{"celsius": 25, "barrier_by_ωB97M-V_kJ_per_mol": 59.6, "log10_of_the_rate_per_second_with_1_mol_per_L_of_etchant": {"ωB97M-V": 2.3, "PBE0-D3(BJ)": 2.8, "r²SCAN-D4": 4.6, "LC-ωPBE-D3(BJ)": 3.2, "CCSD(T)": 0.6, "ωB97M-V in C-PCM": 1.1}}, {"celsius": 80, "barrier_by_ωB97M-V_kJ_per_mol": 61.1, "log10_of_the_rate_per_second_with_1_mol_per_L_of_etchant": {"ωB97M-V": 3.8, "PBE0-D3(BJ)": 4.2, "r²SCAN-D4": 5.8, "LC-ωPBE-D3(BJ)": 4.6, "CCSD(T)": 2.3, "ωB97M-V in C-PCM": 2.8}}], "net_reaction": {"about": "That bond's reaction with the neutral reagent, between separate molecules in the continuum with no explicit water, each at 1 mol/L but for water, which is pure. Against eight measured equilibria, ωB97M-V's net reactions are 28 kJ/mol (109%) too favourable for the four in which HF replaces a borate's OH, and 6 (47%) off on average for the rest. Against the NBS tables (Wagman et al., J. Phys. Chem. Ref. Data 11, Suppl. 2, 1982), ωB97M-V in SMD hydrates a lone HF 14 kJ/mol (43%) too weakly, and a water 4 kJ/mol (16%) too strongly, which by itself makes the side with HF too high.", "smiles": "F + [OH][Al]([OH])(<-[OH2])[O][Si](O)(O)O >> O[Si](O)(O)O + [OH][Al]([OH])(<-[OH2])[F]", "free_energy_at_25_C_kJ_per_mol": {"ωB97M-V": -40.3, "PBE0-D3(BJ)": -37.3, "r²SCAN-D4": -40.5, "LC-ωPBE-D3(BJ)": -38.7, "CCSD(T)": -40.1, "ωB97M-V in C-PCM": -31.5}, "energy_without_thermal_terms_by_ωB97M-V_kJ_per_mol": -26.8}, "other_saddles_or_held_points": {"about": "These are the structures' own B3LYP-D4 energies, with no thermal terms, above the reactants' complex. None is on the paths above.", "list": [{"between": ["intermediate 1", "an intermediate with the bond whole, and a new group other than water on the metal"], "is_a_saddle": true, "energy_kJ_per_mol": 27.4, "changing_bonds_ang": ["O–H 1.19", "O–H 1.59", "O–H 1.23", "O–H 1.02"]}, {"between": ["the products' complex", "an intermediate with the bond whole, and a new group other than water on the metal"], "is_a_saddle": true, "energy_kJ_per_mol": 27.8, "changing_bonds_ang": ["O–Al 2.65"]}, {"between": ["intermediate 3", "intermediate 1"], "is_a_saddle": true, "energy_kJ_per_mol": 31.6, "changing_bonds_ang": ["Al–F 2.37", "F–H 1.23", "O–H 1.03", "O–H 1.14", "O–H 1.52"]}, {"between": ["the products' complex", "intermediate 2"], "is_a_saddle": true, "energy_kJ_per_mol": 33.3, "changing_bonds_ang": ["O–Al 2.72"]}]}, "starts_in_the_search": 9713, "series": ["M(OH)₂(H₂O)–OSi(OH)₃, in which what changes is the element M", "Al(OH)₂(H₂O)–OSi(OH)₃ with each etchant"], "structures_ang": {"the separate cluster": ["O 0.134 1.216 2.750", "Al 0.740 0.417 1.334", "O 2.472 0.324 1.316", "O 0.028 -1.332 1.302", "O 0.112 0.955 -0.204", "Si -0.574 0.390 -1.535", "O 0.335 0.539 -2.889", "O -0.872 -1.205 -1.175", "O -1.940 1.174 -1.977", "H -0.822 1.285 2.871", "H 2.945 0.291 2.158", "H -0.344 -1.583 0.410", "H 0.518 -2.089 1.665", "H 1.223 0.153 -2.888", "H -1.303 -1.795 -1.811", "H -2.653 1.261 -1.327"], "the reactants' complex": ["O -2.171 2.157 -0.056", "Si -2.228 0.584 0.404", "O -1.672 0.461 1.941", "O -3.829 0.166 0.490", "O -1.430 -0.372 -0.608", "Al 0.142 -0.970 -1.106", "O 0.503 -2.081 -2.426", "O 1.551 -0.260 -0.117", "O 0.012 -2.450 0.179", "F -0.543 -1.795 2.518", "F -0.146 2.783 -1.537", "O 0.330 0.489 -2.386", "O 1.904 -0.956 2.395", "O 1.939 2.328 -0.085", "H -1.391 2.435 -0.614", "H -1.262 -0.411 2.202", "H -4.347 0.248 -0.324", "H 0.516 -3.023 -2.213", "H 1.746 0.731 -0.153", "H 0.749 -3.079 0.217", "H -0.240 -2.224 1.145", "H 1.710 -0.549 0.836", "H 1.126 0.511 -2.938", "H 0.137 1.446 -2.081", "H 0.974 -1.263 2.585", "H 1.161 2.621 -0.640", "H 2.031 -0.160 2.933", "H 2.727 2.631 -0.560"], "saddle 1": ["O -0.023 0.339 -2.511", "Si -0.453 -0.935 -1.570", "O -1.989 -1.366 -1.937", "O 0.572 -2.157 -2.025", "O -0.302 -0.635 -0.006", "Al 0.147 0.429 1.281", "O 1.792 -0.418 1.660", "O -0.735 0.182 2.769", "O 0.742 2.031 0.859", "F -2.049 1.647 0.482", "F -3.498 -0.001 -0.262", "O 2.985 -0.938 -0.589", "O 2.165 1.565 -1.383", "O -2.999 -1.351 2.093", "H 0.780 0.838 -2.227", "H -2.658 -0.904 -1.365", "H 0.451 -3.021 -1.603", "H 2.407 -0.020 2.297", "H -1.141 0.954 3.186", "H 0.049 2.669 0.640", "H 2.376 -1.512 -1.091", "H -2.715 0.907 0.132", "H 2.321 -0.671 0.826", "H 2.856 -0.040 -0.978", "H 2.654 2.324 -1.733", "H 1.708 1.870 -0.550", "H -2.196 -0.851 2.366", "H -3.248 -0.936 1.240"], "intermediate 1": ["O -2.549 1.182 -0.735", "Si -2.244 -0.374 -1.143", "O -3.708 -1.065 -1.472", "O -1.455 -0.511 -2.573", "O -1.458 -1.127 0.039", "Al -0.126 -1.912 0.793", "O 0.697 -0.735 1.918", "O 1.057 -2.438 -0.381", "O 2.889 0.353 1.059", "F -0.639 2.497 0.350", "F -0.670 -3.177 1.799", "O 1.551 1.811 -0.781", "O 1.221 -0.498 -2.292", "O -0.591 1.366 2.639", "H -1.806 1.706 -0.313", "H -4.413 -0.939 -0.821", "H -0.459 -0.503 -2.528", "H 0.154 0.068 2.251", "H 1.869 -2.864 -0.073", "H 1.590 -0.360 1.606", "H 3.456 -0.278 0.589", "H -1.508 1.177 2.891", "H 1.955 2.597 -1.177", "H 0.693 2.117 -0.354", "H 1.373 0.338 -1.795", "H 1.273 -1.212 -1.608", "H 2.494 0.928 0.351", "H -0.647 1.852 1.760"], "saddle 2": ["O -0.617 1.588 -2.158", "Si -1.475 0.282 -1.664", "O -3.047 0.706 -1.420", "O -1.599 -0.861 -2.830", "O -0.789 -0.308 -0.318", "Al 0.814 -0.783 0.222", "O 1.311 0.104 1.748", "O 2.033 -1.139 -0.992", "O 1.825 2.643 1.405", "F 1.513 1.453 -0.790", "F 0.552 -2.323 0.951", "O -0.362 -0.309 3.678", "O 0.715 -2.269 -3.089", "O -2.399 -0.602 1.905", "H 0.262 1.650 -1.670", "H -3.216 1.503 -0.896", "H -0.778 -1.397 -2.991", "H 1.540 1.087 1.730", "H 2.336 -0.294 -1.364", "H 0.717 -0.068 2.557", "H 2.751 2.888 1.549", "H -1.891 -0.481 1.066", "H -0.222 -1.154 4.133", "H -1.170 -0.442 3.114", "H 1.202 -2.058 -3.900", "H 1.263 -1.887 -2.350", "H 1.765 2.341 0.447", "H -3.033 0.131 1.924"], "intermediate 2": ["O -0.398 -1.880 -0.673", "Si -1.538 -0.741 -0.340", "O -2.983 -1.353 -0.841", "O -1.311 0.586 -1.283", "O -1.530 -0.357 1.218", "Al -0.669 0.294 2.574", "O 0.276 1.674 2.016", "O -0.983 2.910 -0.022", "O 1.266 0.781 -2.356", "F 0.373 -0.908 3.233", "F -1.752 0.732 3.818", "O 1.725 -1.815 0.950", "O 2.264 0.775 0.258", "O 1.196 -1.972 -2.931", "H 0.391 -1.906 -0.056", "H 0.540 -2.015 -2.197", "H -1.272 1.472 -0.823", "H -3.228 -2.235 -0.528", "H -0.522 2.551 0.782", "H 0.702 2.240 2.675", "H 2.025 -0.904 0.692", "H 1.395 -0.141 -2.670", "H -1.799 3.314 0.310", "H 1.336 -1.680 1.836", "H 1.555 1.155 0.826", "H 1.925 0.825 -0.667", "H 0.326 0.775 -2.066", "H 0.692 -2.176 -3.733"], "saddle 3": ["O 0.273 3.434 -0.236", "Si -0.756 2.165 0.025", "O -1.564 2.110 -1.406", "O -1.759 2.533 1.278", "O 0.004 0.782 0.346", "Al -0.321 -0.717 1.455", "O -1.384 0.286 2.519", "O -0.935 -1.640 -0.028", "O 0.600 -1.810 -1.981", "F 1.406 -0.829 1.829", "F -0.647 -2.196 2.451", "O 3.645 -0.703 0.424", "O -2.738 -0.342 -1.584", "O 1.846 0.183 -1.397", "H 0.766 3.758 0.532", "H -2.033 1.251 -1.566", "H -1.773 1.753 1.910", "H 2.874 -0.745 1.040", "H -1.254 -2.519 0.224", "H -1.837 -0.201 3.219", "H -0.069 -1.802 -1.149", "H 2.627 -0.087 -0.847", "H 4.242 -0.041 0.804", "H 1.146 -2.611 -1.908", "H -2.105 -0.856 -1.015", "H -2.678 -0.751 -2.460", "H 1.261 -0.900 -1.769", "H 1.163 0.494 -0.710"], "intermediate 3": ["O -1.475 2.073 0.384", "Si 0.124 2.018 0.066", "O 0.952 3.297 0.673", "O 0.470 2.077 -1.514", "O 0.627 0.600 0.769", "Al -0.331 -0.838 1.986", "O -1.410 0.523 2.430", "O -0.633 -1.731 0.449", "O 1.162 -1.888 -1.501", "F -1.114 -2.036 3.036", "F 1.237 -0.996 2.706", "O -0.328 -0.029 -2.932", "O -2.406 -0.337 -1.115", "O 2.910 -0.366 -0.107", "H -1.664 1.538 1.225", "H 0.856 3.496 1.616", "H 0.188 1.308 -2.092", "H -1.169 -0.164 -2.432", "H -1.047 -2.591 0.610", "H -2.162 0.269 2.981", "H 0.487 -1.900 -0.757", "H 1.544 0.280 0.504", "H 0.259 -0.735 -2.574", "H 1.294 -2.811 -1.764", "H -2.369 0.549 -0.710", "H -1.810 -0.879 -0.535", "H 2.436 -0.987 -0.716", "H 3.374 0.259 -0.685"], "saddle 4": ["O -1.013 1.781 -1.145", "Si -0.324 1.954 0.334", "O -1.404 2.055 1.547", "O 0.514 3.353 0.142", "O 0.621 0.670 0.706", "Al -0.088 -1.411 2.170", "O -0.919 -0.067 2.961", "O -0.683 -1.936 0.576", "O 1.205 -2.517 -1.292", "F 1.620 -1.402 2.286", "F -0.512 -2.765 3.174", "O 0.932 1.451 -3.129", "O -2.166 -0.607 -1.229", "O 2.340 -0.027 -1.213", "H -1.514 0.920 -1.251", "H -1.323 1.273 2.180", "H 0.993 3.704 0.907", "H 1.323 2.310 -3.349", "H -1.155 -2.780 0.629", "H -1.505 -0.311 3.690", "H 0.530 -2.326 -0.588", "H 1.308 0.400 0.031", "H 0.202 1.658 -2.501", "H 1.770 -3.211 -0.917", "H -3.074 -0.593 -0.892", "H -1.638 -1.096 -0.538", "H 2.013 -0.954 -1.323", "H 1.946 0.474 -1.964"], "the products' complex": ["O -0.680 3.350 -1.026", "Si -0.164 1.941 -0.369", "O -0.887 0.795 -1.287", "O -0.638 1.884 1.192", "O 1.468 1.795 -0.401", "Al -1.239 -1.847 1.282", "O -0.364 -0.618 2.188", "O -0.665 -1.702 -0.380", "O 2.081 -1.813 -0.651", "F -1.000 -3.409 1.919", "F -2.931 -1.545 1.327", "O 2.301 -0.120 1.571", "O -3.670 0.396 -0.580", "O 2.567 0.289 -2.311", "H -0.274 4.178 -0.732", "H -0.767 -0.157 -1.002", "H -0.547 1.000 1.640", "H 2.147 0.645 0.979", "H -1.080 -2.282 -1.036", "H -0.480 -0.607 3.149", "H 1.095 -1.844 -0.607", "H 1.879 1.327 -1.181", "H 1.392 -0.354 1.873", "H 2.311 -1.310 0.164", "H -3.496 -0.280 0.103", "H -2.778 0.620 -0.910", "H 2.398 -0.550 -1.804", "H 2.022 0.219 -3.110"]}, "run_times": ["search by a learned potential (OrbMol-v2) plus a model of solvation (28 atoms): 700 s on 32 vCPUs (AMD EPYC).", "convergence of saddles, with the descents to their ends, by B3LYP-D4 in C-PCM water, in PySCF, 11 runs (28 atoms): 390 to 1,130 s each on 16 vCPUs (AMD EPYC, Intel Xeon).", "relaxation of the lowest candidates by B3LYP-D4 in C-PCM water, in PySCF, 8 runs (28 atoms): 173 to 538 s each on 16 vCPUs (AMD EPYC, Intel Xeon).", "search by a learned potential (OrbMol-v2) plus a model of solvation, 5 runs (12 to 28 atoms): 138 to 2,265 s each on 16 vCPUs (AMD EPYC).", "vibrations by B3LYP-D4 in C-PCM water, in PySCF, 10 runs (28 atoms): 545 to 900 s each on 32 vCPUs (AMD EPYC, Intel Xeon).", "def2-TZVPD single points in PySCF, in four functionals in SMD water, and in ωB97M-V also in C-PCM and a vacuum, 17 runs (28 atoms): 569 to 949 s each on 8 vCPUs (AMD EPYC, Intel Xeon).", "relaxation of the lowest candidates by B3LYP-D4 in C-PCM water, in PySCF (16 atoms): 190 s on 8 vCPUs (AMD EPYC).", "vibrations by B3LYP-D4 in C-PCM water, in PySCF (16 atoms): 237 s on 16 vCPUs (AMD EPYC).", "relaxation of the lowest candidates by B3LYP-D4 in C-PCM water, in PySCF, 7 runs (2 to 12 atoms): 12 to 130 s each on 4 vCPUs (AMD EPYC, Intel Xeon).", "vibrations by B3LYP-D4 in C-PCM water, in PySCF, 6 runs (2 to 12 atoms): 7 to 189 s each on 4 vCPUs (AMD EPYC, Intel Xeon).", "def2-TZVPD single points in PySCF, in four functionals in SMD water, and in ωB97M-V also in C-PCM and a vacuum, 6 runs (2 to 16 atoms): 11 to 324 s each on 4 vCPUs (AMD EPYC, Intel Xeon).", "search by a learned potential (OrbMol-v2) plus a model of solvation, 3 runs (2 to 9 atoms): 11 to 208 s each on 4 vCPUs (AMD EPYC)."]}